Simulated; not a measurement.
{"formula": "V3O6(AsO4)", "space_group": "P-4m2", "property": "band gap under pressure", "method": {"name": "r²SCAN+rVV10, from cells of slightly less and more volume with the shape and atoms relaxed, at 0 K", "program": "dft", "known_error": "In our tests of r²SCAN on nine mostly stiff crystals without moments, the gap's dE/d ln V was on average 1.0 eV from the measured one and its dE/dP 7 meV per GPa, though a soft crystal's error per GPa can be many times that."}, "notes": ["Its molecules, chains or layers are only weakly bound to one another, so the modulus, and any slope per GPa, is rough.", "The remaining notes are on the crystal's structure and ground state.", "The gap in r²SCAN+rVV10 is typically 20 to 30% too narrow, by our tests."], "caution": "Some of these results are doubtful; see the notes after them.", "structure": {"cell": {"a": 6.43, "c": 4.169}, "sites": [["V", "1a", 0, 0, 0], ["V", "2g", 0, 0.5, 0.1358], ["As", "1b", 0.5, 0.5, 0], ["O", "2g", 0, 0.5, 0.7573], ["O", "4j", 0.2169, 0, 0.7646], ["O", "4k", 0.2869, 0.5, 0.2358]], "relaxed_in": "r²SCAN+rVV10", "starting_structure": "a calculated one, made by putting other elements into a structure from the Materials Project or the Crystallography Open Database and relaxing it with the learned potential PET-OMat"}, "values": {"gap_slope_with_pressure_meV_per_GPa": -19.4, "gap_slope_with_log_volume_eV": 0.91, "least_direct_gap_slope_with_log_volume_eV": 0.91, "hydrostatic_bulk_modulus_GPa": 46.7}, "ground_state": {"method": "r²SCAN+rVV10", "program": "dft", "energy_above_hull_meV_per_atom": 22, "band_gap_eV": 1.85, "magnetic_order": "none"}, "notes_on_the_results": {"notes": ["With 2% less and more volume (steps of 0.02 in ln V), and the shape and atoms relaxed, the pressure changes by +1.06 and −0.81 GPa, which is a bulk modulus of 46.7 GPa. Each 1% of volume changes a by 0.04% and c by 0.91%.", "The r²SCAN+rVV10 gap changes by −19 meV when squeezed and by +17 meV when stretched, so dE/d ln V is 0.91 eV and dE/dP is −19.4 meV per GPa.", "The gap stays direct, so the least direct gap has nearly the same slope.", "A slope of under 1 eV in the volume is within the method's error, so even its sign is unsure."]}, "run_times": {"this_property": ["r²SCAN+rVV10 relaxation in a fixed cell, 5 runs (14 atoms, 216 k-points): from 8 s (1 step) to 15 s (4 steps) on 16 vCPUs (AMD EPYC), summing to 55 s.", "r²SCAN+rVV10 single point with band energies, 3 runs (14 atoms, bands at 58 k-points): from 14 s (54 k-points) to 15 s (48 k-points) on 4 vCPUs (AMD EPYC), summing to 44 s.", "Together these used 18 vCPU-minutes."]}}